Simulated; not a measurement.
{"formula": "Rb2Ag2MgCl6", "space_group": "R-3m", "property": "spin–orbit splittings at the band edges", "method": {"name": "r²SCAN with spin–orbit coupling", "program": "dft", "known_error": "In our tests on 11 semiconductors with no atom heavier than tellurium, r²SCAN's split-off energies were typically 5% under the measured ones (in Carrier and Wei, arXiv:cond-mat/0403409), while its gaps are usually too narrow, and its spin splittings have had only one test against measurement (Sakano et al., arXiv:1205.3005)."}, "notes": ["The bands, and so the gap, were made self-consistent with spin–orbit coupling, with no atom moved.", "The crystal has an inversion, which with time reversal keeps every level twofold, so no band's spins are split.", "The remaining notes are on the crystal's structure and ground state.", "r²SCAN+rVV10 puts Cu's and Ag's filled d levels too high, so such a compound's gap is typically 1 to 2 eV too narrow, and can close."], "values": {"r²SCAN_gap_without_the_coupling_eV": 3.2, "r²SCAN_gap_with_the_coupling_eV": 3.13, "valence_top_at": "Γ", "conduction_bottom_at": "Γ", "valence_spin_splitting_meV": 0, "valence_spin_splitting_coefficient_α_eV_Å": 0, "conduction_spin_splitting_meV": 0, "conduction_spin_splitting_coefficient_α_eV_Å": 0}, "structure": {"cell": {"a": 7.616, "c": 18.362}, "sites": [["Rb", "6c", 0, 0, 0.2312], ["Ag", "6c", 0, 0, 0.4224], ["Mg", "3a", 0, 0, 0], ["Cl", "18h", 0.1479, 0.8521, 0.084]], "relaxed_in": "r²SCAN+rVV10", "starting_structure": "a calculated one from the Alexandria database"}, "ground_state": {"method": "r²SCAN+rVV10", "program": "dft", "energy_above_hull_meV_per_atom": 95, "magnetic_order": "none"}, "notes_on_the_results": {"notes": ["Without the coupling, neither edge is a threefold level that lies clear of the other bands, so no split-off energy is given."]}, "run_times": {"this_property": ["r²SCAN single point, 2 runs (11 atoms): 6 s (3×3×3 k-mesh) and 9 s (5×5×5 k-mesh) on 4 vCPUs (Intel Xeon).", "r²SCAN single point with band energies, 2 runs (11 atoms, 3×3×3 k-mesh): 5 s (bands at 3 k-points) and 11 s (bands at 32 k-points) on 4 vCPUs (Intel Xeon).", "r²SCAN+SOC single point with band energies (11 atoms, 3×3×3 k-mesh, with a search for the band edges over many further k-points): 6 s on 16 vCPUs (Intel Xeon).", "Together these used 3.7 vCPU-minutes."]}}